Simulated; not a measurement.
{"material": "amorphous Ga₀.₈Al₀.₂O₁.₀₉N₀.₂₇ on 4H-SiC", "family": "amorphous insulators on GaN and silicon carbide", "design": {"channel": "4H-SiC", "host": "Ga", "guest": "Al", "share": 0.2, "nitrogen": 0.2}, "what": "one periodic stack of amorphous Ga₀.₈Al₀.₂O₁.₀₉N₀.₂₇ and 4H-SiC(0001), with two interfaces", "formula": "Al10Ga40C120H24N16O63Si120", "method": "Quenched from the melt with the learned potential PET-MAD, and partly relaxed in r²SCAN with the channel's inner planes held. The barriers use this stack's line-up, HSE06 edges for the channel, and dielectric-dependent PBE0 edges for the vibrating glass. The channel is two mirrored halves, whose backs are capped with hydrogen and face each other across a gap.", "check_against_measurements": {"summary": "Barriers for holes were compared with 18 photoemission values from three groups, mostly of simple oxides on GaN. A change of insulator within one group's values was 0.63 eV off, against 1.03 eV for predicting no change, but among the metal oxides alone it was hardly better than predicting no change. Barriers for electrons failed the same check (1.6 eV off, no better than no change), and oxynitrides, the interface's own dipole and the other properties are unchecked.", "properties": {"barrier for holes": {"bar": "missed, with an error in a change of 0.63 eV, where 0.5 was allowed and predicting no change gives 1.03", "least_change_taken_as_resolved": "0.65 eV"}}, "failed": {"barrier for electrons": "an error in a change of 1.63 eV, against a bar of 0.50 and 1.60 for predicting no change"}}, "known_limit": "Against 12 measured cases on GaN and SiC, ten of this method's conduction edges were within about 0.8 eV, as often high as low. MgO's was about 3 eV too low, and that of an oxide of Al and Ti 1.5 eV too high. So a change in the barrier for electrons between insulators was no better than predicting none.", "caveats": ["By our own rule, a cell is partly crystallised if its cations' strongest Bragg peak is over half a perfect crystal's. Glassy ones have 0.15 to 0.4 of it, and some lie between.", "The hybrid's gaps of these glasses can miss those of real films by about 2 eV either way. Silica's is 9.9 eV against a measured 8.9 (Afanas'ev and Stesmans, 2000), and MgO's barriers on GaN are 2.3 eV for holes and 0.1 for electrons, against a measured 1.2 and 2.8 (Supardan and colleagues, 2019)."], "quench_ps": 14.4, "partly_crystallised": false, "strongest_bragg_peak_of_the_cations": 0.287, "barriers_ev": {"electrons": -0.963, "holes": 2.025}, "r2scan_gap_at_one_k_point_ev": 1.689, "largest_force_left_ev_angstrom": 0.06, "structure_from_learned_potential": {"lattice_angstrom": [[9.228, 5.328, 0.0], [-9.228, 5.328, 0.0], [0.0, 0.0, 45.183]], "sites_fractional": [["Si", 0.9977, 0.5023, 0.6058], ["Si", 0.1648, 0.8381, 0.6062], ["Si", 0.9981, 0.9999, 0.6088], ["Si", 0.163, 0.3346, 0.606], ["Si", 0.3311, 0.6713, 0.6063], ["Si", 0.3307, 0.1694, 0.6078], ["Si", 0.4981, 0.4982, 0.6082], ["Si", 0.6684, 0.834, 0.6073], ["Si", 0.4954, 0.0003, 0.6036], ["Si", 0.6642, 0.3322, 0.6067], ["Si", 0.8308, 0.6664, 0.6078], ["Si", 0.8308, 0.1651, 0.6052], ["C", 0.1643, 0.6691, 0.5925], ["C", 0.3297, 0.0027, 0.5921], ["C", 0.1629, 0.1665, 0.5933], ["C", 0.3318, 0.5026, 0.5934], ["C", 0.5002, 0.8336, 0.5924], ["C", 0.4978, 0.333, 0.5929], ["C", 0.6651, 0.6661, 0.5934], ["C", 0.8339, 0.9998, 0.5929], ["C", 0.6646, 0.1666, 0.5917], ["C", 0.8311, 0.5011, 0.5928], ["C", 0.9966, 0.8342, 0.5935], ["C", 0.9967, 0.3351, 0.5924], ["Si", 0.1662, 0.667, 0.5507], ["Si", 0.3324, 0.0009, 0.5506], ["Si", 0.1659, 0.1662, 0.5514], ["Si", 0.3336, 0.5007, 0.5513], ["Si", 0.5003, 0.8329, 0.5507], ["Si", 0.4994, 0.3333, 0.5513], ["Si", 0.6665, 0.6664, 0.5514], ["Si", 0.8338, 0.9996, 0.5511], ["Si", 0.6664, 0.1669, 0.5504], ["Si", 0.8327, 0.5003, 0.551], ["Si", 0.9991, 0.8337, 0.5513], ["Si", 0.9994, 0.3338, 0.5506], ["C", 0.1667, 0.5, 0.537], ["C", 0.3333, 0.8333, 0.537], ["C", 0.1667, 1.0, 0.537], ["C", 0.3333, 0.3333, 0.537], ["C", 0.5, 0.6667, 0.537], ["C", 0.5, 0.1667, 0.537], ["C", 0.6667, 0.5, 0.537], ["C", 0.8333, 0.8333, 0.537], ["C", 0.6667, 1.0, 0.537], ["C", 0.8333, 0.3333, 0.537], ["C", 0.0, 0.6667, 0.537], ["C", 0.0, 0.1667, 0.537], ["Si", 0.1667, 0.5, 0.4951], ["Si", 0.3333, 0.8333, 0.4951], ["Si", 0.1667, 1.0, 0.4951], ["Si", 0.3333, 0.3333, 0.4951], ["Si", 0.5, 0.6667, 0.4951], ["Si", 0.5, 0.1667, 0.4951], ["Si", 0.6667, 0.5, 0.4951], ["Si", 0.8333, 0.8333, 0.4951], ["Si", 0.6667, 1.0, 0.4951], ["Si", 0.8333, 0.3333, 0.4951], ["Si", 0.0, 0.6667, 0.4951], ["Si", 0.0, 0.1667, 0.4951], ["C", 0.1667, 0.6667, 0.4811], ["C", 0.3333, 0.0, 0.4811], ["C", 0.1667, 0.1667, 0.4811], ["C", 0.3333, 0.5, 0.4811], ["C", 0.5, 0.8333, 0.4811], ["C", 0.5, 0.3333, 0.4811], ["C", 0.6667, 0.6667, 0.4811], ["C", 0.8333, 0.0, 0.4811], ["C", 0.6667, 0.1667, 0.4811], ["C", 0.8333, 0.5, 0.4811], ["C", 0.0, 0.8333, 0.4811], ["C", 0.0, 0.3333, 0.4811], ["Si", 0.1667, 0.6667, 0.4393], ["Si", 0.3333, 0.0, 0.4393], ["Si", 0.1667, 0.1667, 0.4393], ["Si", 0.3333, 0.5, 0.4393], ["Si", 0.5, 0.8333, 0.4393], ["Si", 0.5, 0.3333, 0.4393], ["Si", 0.6667, 0.6667, 0.4393], ["Si", 0.8333, 0.0, 0.4393], ["Si", 0.6667, 0.1667, 0.4393], ["Si", 0.8333, 0.5, 0.4393], ["Si", 0.0, 0.8333, 0.4393], ["Si", 0.0, 0.3333, 0.4393], ["C", 1.0, 0.5, 0.4255], ["C", 0.1667, 0.8333, 0.4255], ["C", 0.0, 0.0, 0.4255], ["C", 0.1667, 0.3333, 0.4255], ["C", 0.3333, 0.6667, 0.4255], ["C", 0.3333, 0.1667, 0.4255], ["C", 0.5, 0.5, 0.4255], ["C", 0.6667, 0.8333, 0.4255], ["C", 0.5, 1.0, 0.4255], ["C", 0.6667, 0.3333, 0.4255], ["C", 0.8333, 0.6667, 0.4255], ["C", 0.8333, 0.1667, 0.4255], ["Si", 1.0, 0.5, 0.3836], ["Si", 0.1667, 0.8333, 0.3836], ["Si", 0.0, 0.0, 0.3836], ["Si", 0.1667, 0.3333, 0.3836], ["Si", 0.3333, 0.6667, 0.3836], ["Si", 0.3333, 0.1667, 0.3836], ["Si", 0.5, 0.5, 0.3836], ["Si", 0.6667, 0.8333, 0.3836], ["Si", 0.5, 1.0, 0.3836], ["Si", 0.6667, 0.3333, 0.3836], ["Si", 0.8333, 0.6667, 0.3836], ["Si", 0.8333, 0.1667, 0.3836], ["C", 0.1667, 0.6667, 0.3697], ["C", 0.3333, 0.0, 0.3697], ["C", 0.1667, 0.1667, 0.3697], ["C", 0.3333, 0.5, 0.3697], ["C", 0.5, 0.8333, 0.3697], ["C", 0.5, 0.3333, 0.3697], ["C", 0.6667, 0.6667, 0.3697], ["C", 0.8333, 0.0, 0.3697], ["C", 0.6667, 0.1667, 0.3697], ["C", 0.8333, 0.5, 0.3697], ["C", 0.0, 0.8333, 0.3697], ["C", 0.0, 0.3333, 0.3697], ["H", 0.1667, 0.6667, 0.346], ["H", 0.3333, 0.0, 0.346], ["H", 0.1667, 0.1667, 0.346], ["H", 0.3333, 0.5, 0.346], ["H", 0.5, 0.8333, 0.346], ["H", 0.5, 0.3333, 0.346], ["H", 0.6667, 0.6667, 0.346], ["H", 0.8333, 0.0, 0.346], ["H", 0.6667, 0.1667, 0.346], ["H", 0.8333, 0.5, 0.346], ["H", 0.0, 0.8333, 0.346], ["H", 0.0, 0.3333, 0.346], ["Si", 0.0007, 0.5027, 0.0016], ["Si", 0.1666, 0.8371, 0.0006], ["Si", 0.0016, 0.0053, 0.9972], ["Si", 0.1663, 0.3349, 0.9992], ["Si", 0.336, 0.6706, 0.0008], ["Si", 0.3364, 0.1699, 0.9991], ["Si", 0.5037, 0.504, 0.9997], ["Si", 0.671, 0.8383, 0.9987], ["Si", 0.4988, 0.0007, 0.9999], ["Si", 0.6657, 0.334, 0.0004], ["Si", 0.8296, 0.6677, 0.9991], ["Si", 0.8342, 0.1692, 0.0009], ["C", 0.168, 0.6701, 0.014], ["C", 0.3329, 0.0024, 0.0139], ["C", 0.1681, 0.169, 0.0126], ["C", 0.3342, 0.5013, 0.0132], ["C", 0.5021, 0.8355, 0.0141], ["C", 0.501, 0.3363, 0.0137], ["C", 0.6666, 0.6689, 0.0141], ["C", 0.8376, 0.0042, 0.0136], ["C", 0.6664, 0.1678, 0.014], ["C", 0.8333, 0.5022, 0.0137], ["C", 0.9988, 0.8361, 0.0126], ["C", 0.0021, 0.3365, 0.0144], ["Si", 0.1671, 0.6675, 0.056], ["Si", 0.3332, 0.0005, 0.0556], ["Si", 0.1665, 0.1666, 0.055], ["Si", 0.3338, 0.5, 0.0555], ["Si", 0.5008, 0.8338, 0.0555], ["Si", 0.5002, 0.3338, 0.0555], ["Si", 0.6665, 0.6671, 0.0555], ["Si", 0.8344, 0.0005, 0.0553], ["Si", 0.6665, 0.1665, 0.0557], ["Si", 0.833, 0.5005, 0.0557], ["Si", 0.9994, 0.8342, 0.055], ["Si", 0.0006, 0.3337, 0.056], ["C", 0.1667, 0.5, 0.0695], ["C", 0.3333, 0.8333, 0.0695], ["C", 0.1667, 1.0, 0.0695], ["C", 0.3333, 0.3333, 0.0695], ["C", 0.5, 0.6667, 0.0695], ["C", 0.5, 0.1667, 0.0695], ["C", 0.6667, 0.5, 0.0695], ["C", 0.8333, 0.8333, 0.0695], ["C", 0.6667, 1.0, 0.0695], ["C", 0.8333, 0.3333, 0.0695], ["C", 0.0, 0.6667, 0.0695], ["C", 0.0, 0.1667, 0.0695], ["Si", 0.1667, 0.5, 0.1115], ["Si", 0.3333, 0.8333, 0.1115], ["Si", 0.1667, 1.0, 0.1115], ["Si", 0.3333, 0.3333, 0.1115], ["Si", 0.5, 0.6667, 0.1115], ["Si", 0.5, 0.1667, 0.1115], ["Si", 0.6667, 0.5, 0.1115], ["Si", 0.8333, 0.8333, 0.1115], ["Si", 0.6667, 1.0, 0.1115], ["Si", 0.8333, 0.3333, 0.1115], ["Si", 0.0, 0.6667, 0.1115], ["Si", 0.0, 0.1667, 0.1115], ["C", 0.1667, 0.6667, 0.1254], ["C", 0.3333, 0.0, 0.1254], ["C", 0.1667, 0.1667, 0.1254], ["C", 0.3333, 0.5, 0.1254], ["C", 0.5, 0.8333, 0.1254], ["C", 0.5, 0.3333, 0.1254], ["C", 0.6667, 0.6667, 0.1254], ["C", 0.8333, 0.0, 0.1254], ["C", 0.6667, 0.1667, 0.1254], ["C", 0.8333, 0.5, 0.1254], ["C", 0.0, 0.8333, 0.1254], ["C", 0.0, 0.3333, 0.1254], ["Si", 0.1667, 0.6667, 0.1672], ["Si", 0.3333, 0.0, 0.1672], ["Si", 0.1667, 0.1667, 0.1672], ["Si", 0.3333, 0.5, 0.1672], ["Si", 0.5, 0.8333, 0.1672], ["Si", 0.5, 0.3333, 0.1672], ["Si", 0.6667, 0.6667, 0.1672], ["Si", 0.8333, 0.0, 0.1672], ["Si", 0.6667, 0.1667, 0.1672], ["Si", 0.8333, 0.5, 0.1672], ["Si", 0.0, 0.8333, 0.1672], ["Si", 0.0, 0.3333, 0.1672], ["C", 1.0, 0.5, 0.181], ["C", 0.1667, 0.8333, 0.181], ["C", 0.0, 0.0, 0.181], ["C", 0.1667, 0.3333, 0.181], ["C", 0.3333, 0.6667, 0.181], ["C", 0.3333, 0.1667, 0.181], ["C", 0.5, 0.5, 0.181], ["C", 0.6667, 0.8333, 0.181], ["C", 0.5, 1.0, 0.181], ["C", 0.6667, 0.3333, 0.181], ["C", 0.8333, 0.6667, 0.181], ["C", 0.8333, 0.1667, 0.181], ["Si", 1.0, 0.5, 0.2229], ["Si", 0.1667, 0.8333, 0.2229], ["Si", 0.0, 0.0, 0.2229], ["Si", 0.1667, 0.3333, 0.2229], ["Si", 0.3333, 0.6667, 0.2229], ["Si", 0.3333, 0.1667, 0.2229], ["Si", 0.5, 0.5, 0.2229], ["Si", 0.6667, 0.8333, 0.2229], ["Si", 0.5, 1.0, 0.2229], ["Si", 0.6667, 0.3333, 0.2229], ["Si", 0.8333, 0.6667, 0.2229], ["Si", 0.8333, 0.1667, 0.2229], ["C", 0.1667, 0.6667, 0.2369], ["C", 0.3333, 0.0, 0.2369], ["C", 0.1667, 0.1667, 0.2369], ["C", 0.3333, 0.5, 0.2369], ["C", 0.5, 0.8333, 0.2369], ["C", 0.5, 0.3333, 0.2369], ["C", 0.6667, 0.6667, 0.2369], ["C", 0.8333, 0.0, 0.2369], ["C", 0.6667, 0.1667, 0.2369], ["C", 0.8333, 0.5, 0.2369], ["C", 0.0, 0.8333, 0.2369], ["C", 0.0, 0.3333, 0.2369], ["H", 0.1667, 0.6667, 0.2605], ["H", 0.3333, 0.0, 0.2605], ["H", 0.1667, 0.1667, 0.2605], ["H", 0.3333, 0.5, 0.2605], ["H", 0.5, 0.8333, 0.2605], ["H", 0.5, 0.3333, 0.2605], ["H", 0.6667, 0.6667, 0.2605], ["H", 0.8333, 0.0, 0.2605], ["H", 0.6667, 0.1667, 0.2605], ["H", 0.8333, 0.5, 0.2605], ["H", 0.0, 0.8333, 0.2605], ["H", 0.0, 0.3333, 0.2605], ["Al", 0.4309, 0.1886, 0.9289], ["Al", 0.1721, 0.0213, 0.8299], ["N", 0.3606, 0.8222, 0.7869], ["O", 0.479, 0.7105, 0.691], ["O", 0.3158, 0.5204, 0.9057], ["N", 0.9796, 0.436, 0.7498], ["O", 0.1314, 0.1365, 0.8077], ["O", 0.8505, 0.9901, 0.9061], ["O", 0.3532, 0.6545, 0.8459], ["O", 0.292, 0.0304, 0.9124], ["Ga", 0.6611, 0.8332, 0.8946], ["Ga", 0.7557, 0.284, 0.8884], ["O", 0.8234, 0.3633, 0.8504], ["Ga", 0.6435, 0.5096, 0.9293], ["Ga", 0.5676, 0.9805, 0.7238], ["O", 0.6331, 0.4757, 0.8266], ["Ga", 0.9499, 0.6444, 0.9], ["N", 0.3333, 0.6709, 0.9616], ["N", 0.4981, 0.4924, 0.6456], ["O", 0.9011, 0.6587, 0.8599], ["O", 0.3772, 0.9363, 0.7185], ["Al", 0.6719, 0.8069, 0.8198], ["O", 0.1315, 0.2132, 0.9009], ["O", 0.886, 0.2288, 0.7984], ["O", 0.6641, 0.2496, 0.8003], ["O", 0.161, 0.5587, 0.6935], ["O", 0.1379, 0.2426, 0.7508], ["Ga", 0.6406, 0.4364, 0.7165], ["O", 0.3241, 0.1706, 0.6437], ["O", 0.3411, 0.8762, 0.8615], ["N", 0.8223, 0.4553, 0.7039], ["Ga", 0.3826, 0.3274, 0.6682], ["O", 0.6527, 0.6111, 0.7045], ["O", 0.8395, 0.8051, 0.8128], ["Ga", 0.9376, 0.742, 0.785], ["O", 0.1209, 0.8776, 0.8043], ["O", 0.6675, 0.3369, 0.9641], ["Al", 0.355, 0.5181, 0.8229], ["O", 0.1565, 0.3342, 0.6415], ["N", 0.6701, 0.8361, 0.6459], ["O", 0.0392, 0.9727, 0.8588], ["O", 0.162, 0.8422, 0.6425], ["Ga", 0.4504, 0.3159, 0.8322], ["O", 0.6848, 0.6915, 0.9147], ["O", 0.6091, 0.8475, 0.744], ["O", 0.3196, 0.5704, 0.7455], ["O", 0.326, 0.6995, 0.643], ["Ga", 0.9661, 0.1618, 0.9363], ["N", 0.6806, 0.8484, 0.9616], ["O", 0.1407, 0.6626, 0.9058], ["Ga", 0.3438, 0.0902, 0.7166], ["O", 0.8919, 0.5556, 0.8012], ["O", 0.4935, 0.0001, 0.64], ["O", 0.1672, 0.3411, 0.9622], ["Ga", 0.8492, 0.2952, 0.7199], ["O", 0.6663, 0.1714, 0.7403], ["Ga", 0.4782, 0.0076, 0.8882], ["Ga", 0.245, 0.8887, 0.7716], ["N", 0.6464, 0.0214, 0.6863], ["Ga", 0.145, 0.423, 0.7615], ["Ga", 0.0382, 0.1183, 0.7176], ["Al", 0.9881, 0.089, 0.8786], ["O", 0.4971, 0.5007, 0.9625], ["O", 0.3426, 0.1684, 0.9633], ["Al", 0.882, 0.8069, 0.8508], ["O", 0.0025, 0.5169, 0.6434], ["O", 0.624, 0.9429, 0.8198], ["O", 0.7668, 0.6868, 0.7611], ["Ga", 0.8242, 0.4945, 0.6622], ["Ga", 0.102, 0.3651, 0.6766], ["N", 0.4947, 0.8433, 0.9049], ["Ga", 0.654, 0.159, 0.6595], ["Ga", 0.3178, 0.6952, 0.885], ["O", 0.3573, 0.1258, 0.8374], ["N", 0.8851, 0.9231, 0.7038], ["O", 0.182, 0.4286, 0.803], ["Ga", 0.4108, 0.8435, 0.8267], ["O", 0.3468, 0.3934, 0.8525], ["N", 0.7906, 0.4671, 0.9128], ["Ga", 0.7411, 0.1519, 0.8298], ["Ga", 0.0023, 0.6081, 0.7244], ["O", 0.1715, 0.0644, 0.7008], ["O", 0.1609, 0.8278, 0.9635], ["Ga", 0.738, 0.7817, 0.7288], ["Al", 0.8073, 0.5045, 0.8364], ["Ga", 0.8343, 0.36, 0.9435], ["O", 0.6092, 0.4013, 0.757], ["N", 0.6767, 0.3284, 0.6445], ["Ga", 0.3336, 0.5031, 0.9461], ["O", 0.9003, 0.2808, 0.914], ["N", 0.3424, 0.1, 0.7604], ["Al", 0.3075, 0.3611, 0.8915], ["O", 0.4727, 0.2774, 0.7002], ["O", 0.8126, 0.6673, 0.9631], ["Ga", 0.0303, 0.8957, 0.6782], ["O", 0.8472, 0.1927, 0.9649], ["O", 0.715, 0.8005, 0.8582], ["N", 0.5219, 0.6508, 0.7997], ["O", 0.0529, 0.7368, 0.6911], ["Ga", 0.4532, 0.7325, 0.7699], ["O", 0.0035, 0.5096, 0.9644], ["O", 0.4507, 0.3547, 0.9122], ["O", 0.9726, 0.8136, 0.9164], ["Ga", 0.6006, 0.5328, 0.7849], ["Ga", 0.0444, 0.2431, 0.8174], ["Ga", 0.6074, 0.6573, 0.6668], ["Ga", 0.2585, 0.2081, 0.7754], ["Ga", 0.549, 0.2058, 0.7677], ["O", 0.9861, 0.9898, 0.646], ["Ga", 0.8194, 0.0141, 0.6716], ["O", 0.8227, 0.1556, 0.6415], ["O", 0.8297, 0.6578, 0.6448], ["Ga", 0.5082, 0.8521, 0.6624], ["Ga", 0.857, 0.3783, 0.7844], ["Ga", 0.1565, 0.6874, 0.6632], ["Ga", 0.1349, 0.961, 0.9363], ["Al", 0.8265, 0.8226, 0.9409], ["O", 0.0628, 0.758, 0.7528], ["O", 0.2814, 0.3928, 0.6939], ["N", 0.9992, 0.0061, 0.9579], ["O", 0.9353, 0.1637, 0.8503], ["Al", 0.3279, 0.5683, 0.7065], ["O", 0.653, 0.1065, 0.8663], ["O", 0.4001, 0.3696, 0.7954], ["N", 0.9506, 0.2168, 0.6979], ["Ga", 0.1668, 0.67, 0.9462], ["O", 0.4897, 0.9909, 0.9642], ["O", 0.5723, 0.1757, 0.9114], ["Ga", 0.5181, 0.8496, 0.947]]}, "structure_after_r2scan": {"lattice_angstrom": [[9.228, 5.328, 0.0], [-9.228, 5.328, 0.0], [0.0, 0.0, 45.183]], "sites_fractional": [["Si", 0.9988, 0.5, 0.6057], ["Si", 0.1643, 0.8356, 0.6067], ["Si", 0.9988, 0.9982, 0.6086], ["Si", 0.164, 0.3327, 0.6061], ["Si", 0.3318, 0.6695, 0.6063], ["Si", 0.3315, 0.1667, 0.6076], ["Si", 0.4984, 0.4951, 0.6081], ["Si", 0.6691, 0.831, 0.6071], ["Si", 0.4966, 0.9978, 0.6042], ["Si", 0.6649, 0.3291, 0.6071], ["Si", 0.8312, 0.6635, 0.6079], ["Si", 0.8322, 0.163, 0.6053], ["C", 0.165, 0.6676, 0.5928], ["C", 0.3303, 0.9996, 0.5926], ["C", 0.164, 0.1648, 0.5934], ["C", 0.3326, 0.5011, 0.5936], ["C", 0.5008, 0.8317, 0.5925], ["C", 0.4987, 0.3306, 0.5929], ["C", 0.6657, 0.6636, 0.5935], ["C", 0.8343, 0.9978, 0.5928], ["C", 0.6653, 0.1641, 0.5919], ["C", 0.8317, 0.4987, 0.5931], ["C", 0.9969, 0.832, 0.5937], ["C", 0.9977, 0.3331, 0.5926], ["Si", 0.1663, 0.6668, 0.5508], ["Si", 0.3325, 0.0003, 0.5508], ["Si", 0.1659, 0.1658, 0.5513], ["Si", 0.3336, 0.5004, 0.5513], ["Si", 0.5004, 0.8326, 0.5507], ["Si", 0.4996, 0.3327, 0.5513], ["Si", 0.6665, 0.6658, 0.5514], ["Si", 0.8338, 0.9993, 0.551], ["Si", 0.6663, 0.1665, 0.5505], ["Si", 0.8326, 0.4999, 0.551], ["Si", 0.9991, 0.8332, 0.5513], ["Si", 0.9995, 0.3334, 0.5507], ["C", 0.1667, 0.5, 0.537], ["C", 0.3333, 0.8333, 0.537], ["C", 0.1667, 1.0, 0.537], ["C", 0.3333, 0.3333, 0.537], ["C", 0.5, 0.6667, 0.537], ["C", 0.5, 0.1667, 0.537], ["C", 0.6667, 0.5, 0.537], ["C", 0.8333, 0.8333, 0.537], ["C", 0.6667, 1.0, 0.537], ["C", 0.8333, 0.3333, 0.537], ["C", 0.0, 0.6667, 0.537], ["C", 0.0, 0.1667, 0.537], ["Si", 0.1667, 0.5, 0.4951], ["Si", 0.3333, 0.8333, 0.4951], ["Si", 0.1667, 1.0, 0.4951], ["Si", 0.3333, 0.3333, 0.4951], ["Si", 0.5, 0.6667, 0.4951], ["Si", 0.5, 0.1667, 0.4951], ["Si", 0.6667, 0.5, 0.4951], ["Si", 0.8333, 0.8333, 0.4951], ["Si", 0.6667, 1.0, 0.4951], ["Si", 0.8333, 0.3333, 0.4951], ["Si", 0.0, 0.6667, 0.4951], ["Si", 0.0, 0.1667, 0.4951], ["C", 0.1667, 0.6667, 0.4811], ["C", 0.3333, 0.0, 0.4811], ["C", 0.1667, 0.1667, 0.4811], ["C", 0.3333, 0.5, 0.4811], ["C", 0.5, 0.8333, 0.4811], ["C", 0.5, 0.3333, 0.4811], ["C", 0.6667, 0.6667, 0.4811], ["C", 0.8333, 0.0, 0.4811], ["C", 0.6667, 0.1667, 0.4811], ["C", 0.8333, 0.5, 0.4811], ["C", 0.0, 0.8333, 0.4811], ["C", 0.0, 0.3333, 0.4811], ["Si", 0.1667, 0.6667, 0.4393], ["Si", 0.3333, 0.0, 0.4393], ["Si", 0.1667, 0.1667, 0.4393], ["Si", 0.3333, 0.5, 0.4393], ["Si", 0.5, 0.8333, 0.4393], ["Si", 0.5, 0.3333, 0.4393], ["Si", 0.6667, 0.6667, 0.4393], ["Si", 0.8333, 0.0, 0.4393], ["Si", 0.6667, 0.1667, 0.4393], ["Si", 0.8333, 0.5, 0.4393], ["Si", 0.0, 0.8333, 0.4393], ["Si", 0.0, 0.3333, 0.4393], ["C", 1.0, 0.5, 0.4255], ["C", 0.1667, 0.8333, 0.4255], ["C", 0.0, 0.0, 0.4255], ["C", 0.1667, 0.3333, 0.4255], ["C", 0.3333, 0.6667, 0.4255], ["C", 0.3333, 0.1667, 0.4255], ["C", 0.5, 0.5, 0.4255], ["C", 0.6667, 0.8333, 0.4255], ["C", 0.5, 1.0, 0.4255], ["C", 0.6667, 0.3333, 0.4255], ["C", 0.8333, 0.6667, 0.4255], ["C", 0.8333, 0.1667, 0.4255], ["Si", 1.0, 0.5, 0.3836], ["Si", 0.1667, 0.8333, 0.3836], ["Si", 0.0, 0.0, 0.3836], ["Si", 0.1667, 0.3333, 0.3836], ["Si", 0.3333, 0.6667, 0.3836], ["Si", 0.3333, 0.1667, 0.3836], ["Si", 0.5, 0.5, 0.3836], ["Si", 0.6667, 0.8333, 0.3836], ["Si", 0.5, 1.0, 0.3836], ["Si", 0.6667, 0.3333, 0.3836], ["Si", 0.8333, 0.6667, 0.3836], ["Si", 0.8333, 0.1667, 0.3836], ["C", 0.1667, 0.6667, 0.3697], ["C", 0.3333, 0.0, 0.3697], ["C", 0.1667, 0.1667, 0.3697], ["C", 0.3333, 0.5, 0.3697], ["C", 0.5, 0.8333, 0.3697], ["C", 0.5, 0.3333, 0.3697], ["C", 0.6667, 0.6667, 0.3697], ["C", 0.8333, 0.0, 0.3697], ["C", 0.6667, 0.1667, 0.3697], ["C", 0.8333, 0.5, 0.3697], ["C", 0.0, 0.8333, 0.3697], ["C", 0.0, 0.3333, 0.3697], ["H", 0.1667, 0.6667, 0.346], ["H", 0.3333, 0.0, 0.346], ["H", 0.1667, 0.1667, 0.346], ["H", 0.3333, 0.5, 0.346], ["H", 0.5, 0.8333, 0.346], ["H", 0.5, 0.3333, 0.346], ["H", 0.6667, 0.6667, 0.346], ["H", 0.8333, 0.0, 0.346], ["H", 0.6667, 0.1667, 0.346], ["H", 0.8333, 0.5, 0.346], ["H", 0.0, 0.8333, 0.346], ["H", 0.0, 0.3333, 0.346], ["Si", 0.0005, 0.5008, 0.0016], ["Si", 0.1669, 0.8348, 0.0008], ["Si", 0.002, 0.0028, 0.9974], ["Si", 0.1662, 0.333, 0.9994], ["Si", 0.3363, 0.6689, 0.0008], ["Si", 0.3364, 0.1676, 0.999], ["Si", 0.5034, 0.5018, 0.9998], ["Si", 0.6719, 0.8364, 0.9985], ["Si", 0.4997, 0.9993, 0.9996], ["Si", 0.6658, 0.3327, 0.0001], ["Si", 0.8298, 0.6651, 0.9993], ["Si", 0.8343, 0.1679, 0.001], ["C", 0.168, 0.6681, 0.0139], ["C", 0.3336, 0.0007, 0.0138], ["C", 0.1685, 0.1675, 0.0125], ["C", 0.3342, 0.4999, 0.0132], ["C", 0.5027, 0.8343, 0.0138], ["C", 0.501, 0.3344, 0.0135], ["C", 0.667, 0.6673, 0.0141], ["C", 0.8375, 0.0026, 0.0135], ["C", 0.6663, 0.1667, 0.0138], ["C", 0.8333, 0.5002, 0.0137], ["C", 0.9992, 0.8342, 0.0126], ["C", 0.0021, 0.3351, 0.0143], ["Si", 0.167, 0.6671, 0.056], ["Si", 0.3333, 0.0002, 0.0556], ["Si", 0.1665, 0.1664, 0.055], ["Si", 0.3337, 0.4998, 0.0555], ["Si", 0.5009, 0.8335, 0.0555], ["Si", 0.5002, 0.3335, 0.0555], ["Si", 0.6665, 0.6668, 0.0555], ["Si", 0.8343, 0.0002, 0.0553], ["Si", 0.6663, 0.1663, 0.0556], ["Si", 0.8329, 0.5, 0.0557], ["Si", 0.9994, 0.8339, 0.0551], ["Si", 0.0005, 0.3334, 0.0559], ["C", 0.1667, 0.5, 0.0695], ["C", 0.3333, 0.8333, 0.0695], ["C", 0.1667, 1.0, 0.0695], ["C", 0.3333, 0.3333, 0.0695], ["C", 0.5, 0.6667, 0.0695], ["C", 0.5, 0.1667, 0.0695], ["C", 0.6667, 0.5, 0.0695], ["C", 0.8333, 0.8333, 0.0695], ["C", 0.6667, 1.0, 0.0695], ["C", 0.8333, 0.3333, 0.0695], ["C", 0.0, 0.6667, 0.0695], ["C", 0.0, 0.1667, 0.0695], ["Si", 0.1667, 0.5, 0.1115], ["Si", 0.3333, 0.8333, 0.1115], ["Si", 0.1667, 1.0, 0.1115], ["Si", 0.3333, 0.3333, 0.1115], ["Si", 0.5, 0.6667, 0.1115], ["Si", 0.5, 0.1667, 0.1115], ["Si", 0.6667, 0.5, 0.1115], ["Si", 0.8333, 0.8333, 0.1115], ["Si", 0.6667, 1.0, 0.1115], ["Si", 0.8333, 0.3333, 0.1115], ["Si", 0.0, 0.6667, 0.1115], ["Si", 0.0, 0.1667, 0.1115], ["C", 0.1667, 0.6667, 0.1254], ["C", 0.3333, 0.0, 0.1254], ["C", 0.1667, 0.1667, 0.1254], ["C", 0.3333, 0.5, 0.1254], ["C", 0.5, 0.8333, 0.1254], ["C", 0.5, 0.3333, 0.1254], ["C", 0.6667, 0.6667, 0.1254], ["C", 0.8333, 0.0, 0.1254], ["C", 0.6667, 0.1667, 0.1254], ["C", 0.8333, 0.5, 0.1254], ["C", 0.0, 0.8333, 0.1254], ["C", 0.0, 0.3333, 0.1254], ["Si", 0.1667, 0.6667, 0.1672], ["Si", 0.3333, 0.0, 0.1672], ["Si", 0.1667, 0.1667, 0.1672], ["Si", 0.3333, 0.5, 0.1672], ["Si", 0.5, 0.8333, 0.1672], ["Si", 0.5, 0.3333, 0.1672], ["Si", 0.6667, 0.6667, 0.1672], ["Si", 0.8333, 0.0, 0.1672], ["Si", 0.6667, 0.1667, 0.1672], ["Si", 0.8333, 0.5, 0.1672], ["Si", 0.0, 0.8333, 0.1672], ["Si", 0.0, 0.3333, 0.1672], ["C", 1.0, 0.5, 0.181], ["C", 0.1667, 0.8333, 0.181], ["C", 0.0, 0.0, 0.181], ["C", 0.1667, 0.3333, 0.181], ["C", 0.3333, 0.6667, 0.181], ["C", 0.3333, 0.1667, 0.181], ["C", 0.5, 0.5, 0.181], ["C", 0.6667, 0.8333, 0.181], ["C", 0.5, 1.0, 0.181], ["C", 0.6667, 0.3333, 0.181], ["C", 0.8333, 0.6667, 0.181], ["C", 0.8333, 0.1667, 0.181], ["Si", 1.0, 0.5, 0.2229], ["Si", 0.1667, 0.8333, 0.2229], ["Si", 0.0, 0.0, 0.2229], ["Si", 0.1667, 0.3333, 0.2229], ["Si", 0.3333, 0.6667, 0.2229], ["Si", 0.3333, 0.1667, 0.2229], ["Si", 0.5, 0.5, 0.2229], ["Si", 0.6667, 0.8333, 0.2229], ["Si", 0.5, 1.0, 0.2229], ["Si", 0.6667, 0.3333, 0.2229], ["Si", 0.8333, 0.6667, 0.2229], ["Si", 0.8333, 0.1667, 0.2229], ["C", 0.1667, 0.6667, 0.2369], ["C", 0.3333, 0.0, 0.2369], ["C", 0.1667, 0.1667, 0.2369], ["C", 0.3333, 0.5, 0.2369], ["C", 0.5, 0.8333, 0.2369], ["C", 0.5, 0.3333, 0.2369], ["C", 0.6667, 0.6667, 0.2369], ["C", 0.8333, 0.0, 0.2369], ["C", 0.6667, 0.1667, 0.2369], ["C", 0.8333, 0.5, 0.2369], ["C", 0.0, 0.8333, 0.2369], ["C", 0.0, 0.3333, 0.2369], ["H", 0.1667, 0.6667, 0.2605], ["H", 0.3333, 0.0, 0.2605], ["H", 0.1667, 0.1667, 0.2605], ["H", 0.3333, 0.5, 0.2605], ["H", 0.5, 0.8333, 0.2605], ["H", 0.5, 0.3333, 0.2605], ["H", 0.6667, 0.6667, 0.2605], ["H", 0.8333, 0.0, 0.2605], ["H", 0.6667, 0.1667, 0.2605], ["H", 0.8333, 0.5, 0.2605], ["H", 0.0, 0.8333, 0.2605], ["H", 0.0, 0.3333, 0.2605], ["Al", 0.4356, 0.1793, 0.9294], ["Al", 0.1776, 0.0084, 0.8302], ["N", 0.3684, 0.8108, 0.7867], ["O", 0.4847, 0.7018, 0.6908], ["O", 0.3197, 0.512, 0.9057], ["N", 0.9858, 0.4216, 0.7499], ["O", 0.1367, 0.1223, 0.8074], ["O", 0.8551, 0.98, 0.906], ["O", 0.3577, 0.644, 0.8461], ["O", 0.2957, 0.0215, 0.9128], ["Ga", 0.665, 0.8243, 0.8947], ["Ga", 0.7603, 0.2742, 0.8884], ["O", 0.8288, 0.3522, 0.8505], ["Ga", 0.6492, 0.5016, 0.9301], ["Ga", 0.5761, 0.9687, 0.7239], ["O", 0.6395, 0.4636, 0.8264], ["Ga", 0.9544, 0.6372, 0.9003], ["N", 0.3346, 0.668, 0.9614], ["N", 0.5017, 0.4871, 0.6457], ["O", 0.9057, 0.6483, 0.86], ["O", 0.3863, 0.9253, 0.7174], ["Al", 0.6779, 0.7954, 0.8198], ["O", 0.1401, 0.204, 0.9011], ["O", 0.8936, 0.218, 0.7991], ["O", 0.6701, 0.2363, 0.8001], ["O", 0.1672, 0.5483, 0.6936], ["O", 0.1426, 0.2275, 0.7507], ["Ga", 0.6472, 0.4245, 0.7164], ["O", 0.3259, 0.1647, 0.6436], ["O", 0.346, 0.8671, 0.861], ["N", 0.8279, 0.4422, 0.7039], ["Ga", 0.3912, 0.3208, 0.6681], ["O", 0.6588, 0.5992, 0.7042], ["O", 0.8454, 0.7927, 0.8131], ["Ga", 0.9439, 0.7289, 0.7854], ["O", 0.1276, 0.8655, 0.8044], ["O", 0.6674, 0.3347, 0.9634], ["Al", 0.3605, 0.5084, 0.8233], ["O", 0.16, 0.3318, 0.6416], ["N", 0.6727, 0.8301, 0.6458], ["O", 0.0445, 0.9612, 0.8589], ["O", 0.1572, 0.8352, 0.6434], ["Ga", 0.4558, 0.3053, 0.8322], ["O", 0.6885, 0.6825, 0.9146], ["O", 0.6165, 0.8346, 0.7439], ["O", 0.3262, 0.5576, 0.7457], ["O", 0.3288, 0.6989, 0.6432], ["Ga", 0.9678, 0.1554, 0.9371], ["N", 0.6817, 0.8434, 0.9612], ["O", 0.1449, 0.6551, 0.9059], ["Ga", 0.3499, 0.0775, 0.7162], ["O", 0.8977, 0.5428, 0.8013], ["O", 0.4987, 0.9962, 0.6408], ["O", 0.1665, 0.3385, 0.9622], ["Ga", 0.8548, 0.2817, 0.7199], ["O", 0.674, 0.1585, 0.7409], ["Ga", 0.4835, 0.9983, 0.8878], ["Ga", 0.2506, 0.8752, 0.7717], ["N", 0.6557, 0.0155, 0.6865], ["Ga", 0.1515, 0.4086, 0.7614], ["Ga", 0.0444, 0.1037, 0.7171], ["Al", 0.9961, 0.0786, 0.8793], ["O", 0.4965, 0.4979, 0.9626], ["O", 0.3418, 0.1623, 0.9631], ["Al", 0.8861, 0.7962, 0.8513], ["O", 0.0046, 0.5143, 0.6433], ["O", 0.6307, 0.932, 0.8194], ["O", 0.7739, 0.6755, 0.7612], ["Ga", 0.8282, 0.4892, 0.6623], ["Ga", 0.109, 0.3545, 0.6774], ["N", 0.4981, 0.8345, 0.9048], ["Ga", 0.6604, 0.1542, 0.6598], ["Ga", 0.3218, 0.6856, 0.8852], ["O", 0.3628, 0.1153, 0.8373], ["N", 0.8911, 0.9103, 0.7031], ["O", 0.1895, 0.4157, 0.8031], ["Ga", 0.4168, 0.8325, 0.8267], ["O", 0.3548, 0.3846, 0.8528], ["N", 0.7953, 0.4588, 0.9124], ["Ga", 0.7452, 0.1405, 0.8296], ["Ga", 0.007, 0.5935, 0.7246], ["O", 0.1775, 0.0503, 0.7004], ["O", 0.1621, 0.8241, 0.9636], ["Ga", 0.7463, 0.7696, 0.7286], ["Al", 0.8136, 0.4937, 0.8366], ["Ga", 0.8374, 0.3539, 0.9434], ["O", 0.6159, 0.3891, 0.7569], ["N", 0.6798, 0.3235, 0.645], ["Ga", 0.334, 0.4995, 0.9464], ["O", 0.9045, 0.272, 0.9139], ["N", 0.3479, 0.0859, 0.7601], ["Al", 0.3155, 0.3533, 0.8921], ["O", 0.4784, 0.2663, 0.7002], ["O", 0.8139, 0.6623, 0.9633], ["Ga", 0.0366, 0.8841, 0.6766], ["O", 0.8467, 0.1886, 0.9649], ["O", 0.7193, 0.7905, 0.8582], ["N", 0.5277, 0.6378, 0.7999], ["O", 0.0547, 0.7232, 0.6917], ["Ga", 0.4605, 0.7199, 0.7699], ["O", 0.0041, 0.5066, 0.9642], ["O", 0.4579, 0.3468, 0.9127], ["O", 0.977, 0.806, 0.9167], ["Ga", 0.6065, 0.5196, 0.7851], ["Ga", 0.0515, 0.2301, 0.8178], ["Ga", 0.6171, 0.652, 0.6664], ["Ga", 0.2642, 0.1939, 0.7753], ["Ga", 0.5548, 0.193, 0.7676], ["O", 0.9873, 0.986, 0.6459], ["Ga", 0.8263, 0.0064, 0.671], ["O", 0.8259, 0.1517, 0.6416], ["O", 0.8293, 0.6531, 0.6453], ["Ga", 0.5139, 0.8467, 0.6628], ["Ga", 0.8644, 0.3663, 0.7845], ["Ga", 0.1591, 0.6788, 0.6635], ["Ga", 0.1378, 0.9573, 0.9366], ["Al", 0.8283, 0.8162, 0.9408], ["O", 0.0689, 0.7437, 0.7532], ["O", 0.2886, 0.3827, 0.6943], ["N", 0.9998, 0.001, 0.9579], ["O", 0.9451, 0.1537, 0.8508], ["Al", 0.3349, 0.5589, 0.7065], ["O", 0.6592, 0.0952, 0.8662], ["O", 0.4069, 0.3549, 0.795], ["N", 0.9578, 0.2045, 0.6982], ["Ga", 0.1682, 0.6669, 0.9465], ["O", 0.4931, 0.9891, 0.9637], ["O", 0.5756, 0.1674, 0.9106], ["Ga", 0.519, 0.8449, 0.947]]}, "definitions": "The barrier for holes is the channel's valence edge less the insulator's, and that for electrons is the insulator's conduction edge less the channel's. By our own rule, the glass's valence edge passes over one filled level for every 20 anions, which in oxides usually puts it 0.2 to 0.7 eV under the highest, and with nitrogen can put it further. Its conduction edge passes over up to as many empty levels that are spread over fewer than ten atoms.", "run_times": ["r²SCAN and HSE06 on the channel's crystal (8 atoms): 8 s on 16 vCPUs (Intel Xeon).", "melt, quench and vibrations of the glass with PET-MAD, 6 runs (130 atoms): 993 to 3,132 s each on 4 vCPUs (AMD EPYC, Intel Xeon).", "r²SCAN relaxation of the glass in the DFT code, 6 runs (130 atoms): 230 to 452 s each on 16 vCPUs (Intel Xeon).", "levels of the glass in the DFT code, once with HSE06 and twice with dielectric-dependent PBE0, 6 runs (130 atoms): 553 to 973 s each on 16 vCPUs (AMD EPYC, Intel Xeon).", "melt and quench of the insulator on the channel with PET-MAD, 10 runs (297 atoms): 1,329 to 4,866 s each on 16 vCPUs (AMD EPYC).", "r²SCAN relaxation of the stack in the DFT code, 10 runs (393 atoms): 196 to 638 s each on 16 vCPUs (Intel Xeon)."]}